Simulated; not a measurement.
{"formula": "BaGa2O3S", "space_group": "Imm2", "property": "band gap", "method": {"name": "HSE06, without phonons or spin–orbit coupling, but for the values that name the coupling", "program": "dft"}, "values": {"band_gap_eV": 4.38, "gap_type": "direct", "valence_top_at": "Γ", "conduction_bottom_at": "Γ", "least_direct_gap_eV": 4.38, "band_gap_with_spin_orbit_eV": 4.38}, "structure": {"cell": {"a": 8.958, "b": 9.914, "c": 5.508}, "sites": [["Ba", "2a", 0, 0, 0], ["Ba", "2b", 0, 0.5, 0.3277], ["Ga", "8e", 0.195, 0.1878, 0.488], ["O", "4d", 0, 0.2013, 0.388], ["O", "8e", 0.2178, 0.1717, 0.8188], ["S", "4c", 0.3041, 0, 0.3302]], "relaxed_in": "r²SCAN", "starting_structure": "a calculated one, made by putting other elements into a structure from the Materials Project or the Crystallography Open Database and relaxing it with the learned potential PET-OMat"}, "ground_state": {"method": "r²SCAN", "program": "dft", "energy_above_hull_meV_per_atom": 14, "band_gap_eV": 3.59, "magnetic_order": "none"}, "notes_on_the_results": {"notes": ["Spin–orbit coupling doesn't change the gap in r²SCAN on this structure, and so is taken not to change HSE06's."], "on_the_method": {"known_error": "In our tests on crystals other than halides to which it gave 4 to 6 eV, HSE06 missed 14 measured band gaps by 0.4 eV on average, nearly always too narrow, and 28 edges of absorption by as much, either way."}}, "run_times": {"this_property": ["HSE06 single point with band energies (14 atoms, 32 k-points, bands at 2 k-points): 42 s on 16 vCPUs (AMD EPYC).", "r²SCAN+SOC single point with band energies (14 atoms, 45 k-points, with a search for the band edges): 5.0 min on 16 vCPUs (AMD EPYC).", "Together these used 91 vCPU-minutes.", "Of these, the runs added for a study of the band edges with spin–orbit coupling used 80 vCPU-minutes."]}}